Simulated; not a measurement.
{"material": "amorphous SiO₂/largely crystalline HfO₂ with an oxide layer of Yb", "family": "dipole layers between amorphous silica and largely crystalline hafnia", "design": {"dopant": "Yb", "codopant": null, "share": 50}, "added_cations_1e14_per_cm2": {"Yb": 7.26}, "method": "Learned potentials made this structure. NEP89 quenched the two films, and PET-MAD relaxed them, and then, with every mass set to 25 u, melted the middle of the stack at 5000 K, held it at 3200 K for 4.5 ps, cooled it to 1400 K in 9 ps and then to 100 K, and relaxed it. r²SCAN in VASP at 420 eV (PAW, Γ point, dipole correction) then relaxed it for up to 12 steps, towards 0.12 eV/Å. Atoms tagged 0 stayed where the potentials put them, and those tagged 2 moved as one body. A threshold shift is the vacuum step of a blank, which is the same stack with a layer of HfO₂, less this stack's. The learned potential is poor for open 4f shells, so it melted Lu in place of Yb, and only the DFT relaxation tells the two apart. There Yb is trivalent, with its 4f electrons held in the core, so their levels are left out of the gap. Our DFT code has no PAW file of Eu, Gd or Yb with 4f in the core, so VASP calculated these cells. The undoped ones are our DFT code's.", "check_against_measurements": "This method missed its check: for six elements, differences between mean shifts were 0.32 V off, where 0.25 was allowed and predicting no change gives 0.44. That supports a large change's direction, and not its size. The other quantities are unchecked. No measured shift was compared for Yb.", "limits": "There is no silicon channel, gate metal or fixed charge, and the layer was put at the interface by hand. The potentials have no explicit long-range electrostatics. PET-MAD's energies favour large dipoles more than r²SCAN's do, so it probably exaggerates differences between layers. The slab's free faces can set its gap. The melt's height is fixed by an assumed volume for each oxide, which the added thickness mostly repeats.", "note": "This is one small glass. Its step scatters from glass to glass by 0.6 to 1.2 V, depending on the layer, so only the mean of many is a prediction. A state's shares are of its weight inside VASP's PAW spheres, and another division would give other shares.", "zero_of_the_shifts": "The blank only adds HfO₂ to HfO₂, which should shift nothing, yet its vacuum step lies 0.26 ± 0.05 V from that of the stack with no layer, for an unknown cause. So the zero of these shifts is unsure by about that much, and those from the blank were mostly more negative than the measured ones.", "threshold_shift_of_all_cells_V": {"mean": -0.272, "standard_error": 0.088, "cells": 127, "mean_from_the_stack_with_no_layer": -0.004}, "r2SCAN": {"vacuum_step_hafnia_less_silica_eV": -1.03, "slab_gap_eV": 4.271, "highest_filled_state_shares": {"O": 0.85, "Si": 0.0, "Hf": 0.07, "Yb": 0.08}, "lowest_empty_state_shares": {"O": 0.13, "Si": 0.0, "Hf": 0.85, "Yb": 0.02}, "threshold_shift_V": -0.865, "largest_force_left_eV_per_angstrom": 0.169, "dopants": {"Yb": {"effective_coordination_number": 5.04, "oxygen_bond_angstrom": 2.211, "share_of_its_oxygens_on_Si": 0.41, "share_of_its_oxygens_on_Hf": 0.66}}, "Si_O_Si_bridges": 42, "oxygens_on_one_Si": 12, "O_O_bonds": 0}, "structure_from_the_learned_potentials": {"cell_angstrom": [10.5, 10.5, 29.0], "elements": "O O O O Si Si O Si Si Si Si O O Si O O O O Si O O O Si O O O Si Si O Si Si Si Si O O O O Si O O O Si O Si O O O O Si O O O O O O Si Si O Si O O O O O Si O O O O Si O O Hf O O O O O O O O O O O O O O Hf O Hf O Hf O O Hf O O O O O Hf Hf O Hf O O O O O Hf O Hf Hf Hf O Hf O Hf O Hf O O O O O O Hf Hf Hf O Hf O O O Hf Hf Hf O O O O Hf Hf O O O Yb Yb Yb Yb O O O Yb O O Yb O O O O Yb O Yb", "tags": "11100110101111110100100100100100010101110111101110000011010011101010010111211112112221122211221212112121222222211222121212121112221211212112111211111111111111111111", "positions_angstrom": [[1.678, 5.026, 11.263], [8.697, 7.174, 14.295], [1.51, 4.013, 13.63], [1.158, 9.436, 7.323], [10.282, 9.322, 8.13], [5.545, 5.455, 12.653], [1.563, 0.719, 13.04], [3.871, 9.848, 6.638], [2.54, 4.161, 12.303], [7.702, 5.45, 6.589], [3.903, 0.198, 9.563], [3.731, 7.156, 10.614], [0.554, 6.807, 9.835], [2.296, 7.174, 14.662], [4.04, 8.99, 12.584], [9.442, 4.237, 12.629], [6.388, 6.367, 6.39], [0.239, 1.613, 11.129], [8.786, 3.986, 8.982], [4.925, 8.612, 6.468], [10.294, 4.394, 9.373], [4.45, 1.598, 8.959], [5.206, 7.167, 7.151], [7.906, 2.082, 12.593], [5.641, 7.363, 8.716], [8.546, 9.056, 5.55], [3.102, 7.888, 11.926], [4.771, 2.083, 7.446], [7.656, 3.997, 5.855], [1.07, 5.28, 9.787], [1.164, 9.407, 5.712], [3.706, 4.853, 8.046], [9.131, 0.048, 5.953], [4.742, 5.01, 9.301], [3.899, 6.18, 7.11], [8.026, 3.692, 10.399], [9.299, 10.493, 7.582], [10.384, 3.864, 13.917], [4.891, 1.034, 12.854], [2.712, 6.823, 13.107], [9.624, 7.906, 7.669], [9.897, 8.097, 13.648], [1.747, 8.579, 11.41], [8.073, 3.579, 12.004], [5.072, 10.118, 10.553], [0.422, 7.996, 5.304], [2.571, 0.459, 10.435], [5.977, 6.21, 11.272], [5.058, 6.475, 9.959], [3.931, 3.467, 7.214], [6.352, 2.299, 7.314], [4.395, 0.877, 6.403], [0.125, 0.099, 5.246], [2.744, 9.601, 5.453], [8.799, 4.584, 17.759], [1.775, 1.347, 11.533], [9.46, 7.758, 6.033], [9.888, 7.885, 12.027], [7.792, 2.586, 6.66], [8.871, 6.288, 5.813], [9.825, 4.635, 15.242], [6.698, 4.24, 12.73], [5.615, 6.428, 13.934], [8.246, 1.367, 5.67], [5.204, 10.089, 12.225], [8.867, 2.793, 7.871], [2.706, 2.683, 11.71], [2.251, 5.004, 8.745], [7.91, 5.144, 8.195], [0.368, 8.114, 10.745], [3.472, 9.816, 8.225], [10.352, 9.294, 9.752], [1.961, 2.426, 18.313], [5.555, 9.16, 19.216], [1.453, 9.453, 23.751], [8.522, 2.536, 20.051], [3.025, 8.091, 17.96], [5.023, 3.725, 15.284], [5.675, 5.976, 20.137], [6.695, 5.955, 23.754], [3.232, 9.369, 20.212], [6.057, 3.815, 18.447], [1.767, 7.703, 21.934], [9.51, 9.458, 23.702], [9.507, 5.962, 23.709], [3.614, 3.584, 17.724], [10.316, 7.28, 17.206], [5.548, 0.705, 23.323], [4.297, 4.212, 21.741], [8.139, 5.959, 22.232], [6.997, 6.091, 16.359], [4.311, 7.598, 19.563], [4.297, 0.706, 21.736], [7.023, 4.207, 21.938], [6.92, 5.711, 18.529], [7.022, 0.707, 21.938], [3.016, 5.912, 19.937], [4.253, 5.965, 23.699], [8.349, 5.771, 20.08], [2.46, 5.975, 15.755], [5.551, 4.207, 23.326], [4.379, 0.418, 19.651], [7.021, 7.707, 21.941], [4.394, 4.393, 19.559], [1.77, 0.705, 21.934], [9.55, 0.707, 21.748], [9.509, 2.457, 23.703], [6.696, 9.457, 23.754], [1.768, 4.209, 21.929], [2.885, 9.455, 22.218], [4.254, 9.458, 23.691], [9.486, 0.772, 19.639], [7.034, 9.644, 17.816], [0.305, 0.705, 23.329], [9.549, 4.209, 21.749], [5.547, 7.706, 23.327], [5.608, 9.199, 16.411], [0.305, 4.206, 23.33], [0.718, 7.602, 14.495], [0.303, 7.704, 23.332], [8.182, 8.971, 16.229], [1.452, 5.952, 23.752], [10.482, 9.42, 18.87], [1.452, 2.459, 23.745], [5.853, 0.94, 18.231], [3.456, 2.47, 20.048], [5.283, 2.459, 16.929], [2.888, 5.957, 22.221], [8.137, 9.457, 22.23], [4.255, 2.458, 23.69], [9.869, 4.316, 19.617], [6.696, 2.456, 23.75], [1.676, 10.062, 15.939], [4.848, 6.188, 17.932], [8.14, 2.456, 22.229], [9.447, 7.796, 19.569], [2.886, 2.458, 22.216], [8.265, 9.604, 20.104], [0.514, 2.095, 19.64], [9.55, 7.704, 21.748], [0.257, 6.264, 19.661], [3.528, 9.58, 16.656], [8.956, 6.247, 16.146], [4.297, 7.705, 21.738], [7.082, 2.198, 15.839], [7.768, 7.659, 18.413], [9.103, 2.643, 16.533], [4.696, 5.706, 15.864], [6.041, 2.362, 13.914], [10.247, 9.507, 16.73], [3.055, 0.602, 18.179], [4.029, 1.168, 15.824], [10.125, 2.304, 14.367], [9.731, 0.871, 12.796], [1.025, 4.257, 18.379], [0.808, 2.052, 16.7], [1.689, 6.284, 18.027], [9.673, 9.641, 14.013], [6.549, 9.514, 12.944], [4.092, 4.648, 12.587], [3.426, 8.212, 15.162], [2.02, 1.397, 15.009], [8.809, 0.682, 17.667], [6.732, 8.339, 14.677]]}, "structure_after_r2SCAN": {"cell_angstrom": [10.5, 10.5, 29.0], "elements": "O O O O Si Si O Si Si Si Si O O Si O O O O Si O O O Si O O O Si Si O Si Si Si Si O O O O Si O O O Si O Si O O O O Si O O O O O O Si Si O Si O O O O O Si O O O O Si O O Hf O O O O O O O O O O O O O O Hf O Hf O Hf O O Hf O O O O O Hf Hf O Hf O O O O O Hf O Hf Hf Hf O Hf O Hf O Hf O O O O O O Hf Hf Hf O Hf O O O Hf Hf Hf O O O O Hf Hf O O O Yb Yb Yb Yb O O O Yb O O Yb O O O O Yb O Yb", "tags": "11100110101111110100100100100100010101110111101110000011010011101010010111211112112221122211221212112121222222211222121212121112221211212112111211111111111111111111", "positions_angstrom": [[1.636, 5.012, 11.238], [8.688, 7.098, 14.153], [1.498, 3.909, 13.542], [1.158, 9.436, 7.323], [10.282, 9.322, 8.13], [5.546, 5.344, 12.56], [1.49, 0.651, 12.898], [3.871, 9.848, 6.638], [2.521, 4.107, 12.219], [7.702, 5.45, 6.589], [3.902, 0.189, 9.541], [3.734, 7.071, 10.557], [0.583, 6.825, 9.779], [2.287, 7.044, 14.552], [4.124, 8.854, 12.537], [9.424, 4.177, 12.523], [6.388, 6.367, 6.39], [0.177, 1.596, 11.023], [8.786, 3.986, 8.982], [4.925, 8.612, 6.468], [10.28, 4.414, 9.361], [4.45, 1.598, 8.959], [5.206, 7.167, 7.151], [7.883, 1.985, 12.48], [5.641, 7.363, 8.716], [8.546, 9.056, 5.55], [3.129, 7.805, 11.869], [4.771, 2.083, 7.446], [7.656, 3.997, 5.855], [1.06, 5.288, 9.762], [1.164, 9.407, 5.712], [3.706, 4.853, 8.046], [9.131, 0.048, 5.953], [4.778, 4.972, 9.262], [3.899, 6.18, 7.11], [7.983, 3.652, 10.345], [9.299, 10.493, 7.582], [10.368, 3.794, 13.807], [4.792, 0.965, 12.699], [2.701, 6.709, 13.002], [9.624, 7.906, 7.669], [9.901, 8.037, 13.58], [1.793, 8.548, 11.382], [8.055, 3.498, 11.937], [5.065, 10.036, 10.48], [0.422, 7.996, 5.304], [2.541, 0.417, 10.364], [6.018, 6.138, 11.215], [5.087, 6.432, 9.926], [3.931, 3.467, 7.214], [6.352, 2.299, 7.314], [4.395, 0.877, 6.403], [0.125, 0.099, 5.246], [2.744, 9.601, 5.453], [8.731, 4.519, 17.53], [1.714, 1.318, 11.416], [9.46, 7.758, 6.033], [9.897, 7.904, 11.958], [7.792, 2.586, 6.66], [8.871, 6.288, 5.813], [9.828, 4.596, 15.112], [6.68, 4.128, 12.66], [5.598, 6.336, 13.817], [8.246, 1.367, 5.67], [5.205, 10.022, 12.138], [8.867, 2.793, 7.871], [2.652, 2.645, 11.587], [2.251, 5.004, 8.745], [7.91, 5.144, 8.195], [0.409, 8.118, 10.704], [3.472, 9.816, 8.225], [10.378, 9.313, 9.745], [1.932, 2.31, 18.088], [5.482, 9.029, 18.92], [1.399, 9.334, 23.454], [8.508, 2.427, 19.747], [2.963, 7.949, 17.73], [5.055, 3.605, 15.109], [5.623, 5.859, 19.907], [6.642, 5.836, 23.457], [3.192, 9.263, 19.93], [6.014, 3.714, 18.22], [1.714, 7.584, 21.638], [9.457, 9.339, 23.405], [9.453, 5.844, 23.412], [3.573, 3.485, 17.478], [10.279, 7.199, 17.057], [5.494, 0.587, 23.026], [4.244, 4.094, 21.444], [8.086, 5.84, 21.935], [6.926, 6.019, 16.154], [4.256, 7.486, 19.311], [4.244, 0.587, 21.439], [6.97, 4.089, 21.642], [6.863, 5.606, 18.309], [6.968, 0.588, 21.641], [2.964, 5.788, 19.674], [4.2, 5.846, 23.402], [8.3, 5.655, 19.828], [2.399, 5.819, 15.612], [5.498, 4.088, 23.029], [4.354, 0.298, 19.396], [6.968, 7.588, 21.644], [4.354, 4.288, 19.306], [1.717, 0.587, 21.637], [9.496, 0.588, 21.451], [9.456, 2.338, 23.406], [6.643, 9.338, 23.457], [1.714, 4.09, 21.632], [2.832, 9.336, 21.921], [4.201, 9.339, 23.394], [9.482, 0.65, 19.373], [7.044, 9.538, 17.642], [0.251, 0.586, 23.032], [9.495, 4.09, 21.452], [5.494, 7.587, 23.03], [5.62, 9.139, 16.209], [0.252, 4.087, 23.033], [0.725, 7.518, 14.397], [0.249, 7.585, 23.036], [8.18, 8.817, 16.086], [1.398, 5.833, 23.456], [10.456, 9.331, 18.654], [1.399, 2.34, 23.448], [5.871, 0.838, 18.054], [3.406, 2.354, 19.778], [5.288, 2.343, 16.749], [2.834, 5.838, 21.924], [8.084, 9.338, 21.933], [4.201, 2.339, 23.393], [9.793, 4.209, 19.362], [6.642, 2.338, 23.453], [1.755, 9.909, 15.7], [4.801, 6.078, 17.729], [8.086, 2.338, 21.932], [9.44, 7.675, 19.28], [2.833, 2.339, 21.919], [8.19, 9.502, 19.782], [0.525, 1.912, 19.404], [9.496, 7.585, 21.451], [0.21, 6.118, 19.428], [3.549, 9.429, 16.477], [8.89, 6.183, 16.016], [4.243, 7.586, 21.441], [7.092, 2.076, 15.687], [7.743, 7.513, 18.183], [9.103, 2.527, 16.335], [4.66, 5.568, 15.69], [6.028, 2.195, 13.795], [10.262, 9.449, 16.487], [3.073, 0.506, 17.906], [4.11, 1.059, 15.59], [10.049, 2.237, 14.219], [9.682, 0.758, 12.668], [0.927, 4.097, 18.11], [0.816, 1.847, 16.483], [1.646, 6.118, 17.807], [9.72, 9.581, 14.007], [6.58, 9.539, 12.873], [4.087, 4.564, 12.473], [3.492, 8.0, 15.047], [2.093, 1.268, 14.829], [8.832, 0.571, 17.406], [6.698, 8.229, 14.551]]}, "run_times": ["melt and quench of 2 cells with the learned potential PET-MAD, 64 runs (164 atoms): 2,050 to 5,884 s each on 4 vCPUs (AMD EPYC, Intel Xeon).", "r²SCAN relaxation in VASP, 128 runs (164 atoms): 921 to 14,231 s each on 16 vCPUs (AMD EPYC, Intel Xeon).", "HSE06 single point in VASP, 4 runs (164 atoms): 1,206 to 1,840 s each on 16 vCPUs (AMD EPYC)."]}